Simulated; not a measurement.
{"formula": "MnScGaS4", "space_group": "Pnma", "property": "effective masses", "method": {"name": "r²SCAN without spin–orbit coupling or phonons, as the bare bands' conductivity masses, averaged over each edge's carriers at 300 K", "program": "The DFT code and BoltzTraP2 26.3.1", "known_error": "We have no test on magnets, whose masses depend strongly on the functional."}, "notes": ["A carrier's mass is the harmonic mean over directions.", "The distance to the next band is the least at one k-point, among the states within 0.1 eV of the edge.", "The moments are held in their order, which a real crystal may have lost at 300 K. Another order, even of nearly the same energy, can halve or double a heavy mass.", "The remaining notes are on the crystal's structure and ground state.", "r²SCAN can choose the wrong magnetic order, or give one to a crystal that really has none."], "caution": "Some of these results are doubtful; see the notes after them.", "structure": {"cell": {"a": 12.832, "b": 7.389, "c": 6.089}, "sites": [["Mn", "4a", 0, 0, 0], ["Sc", "4c", 0.2336, 0.25, 0.5034], ["Ga", "4c", 0.4115, 0.25, 0.9247], ["S", "4c", 0.0706, 0.25, 0.7434], ["S", "4c", 0.4098, 0.25, 0.2905], ["S", "8d", 0.1687, 0.5113, 0.2519]], "relaxed_in": "r²SCAN", "starting_structure": "a calculated one from the Materials Project"}, "values": {"electron_mass_mₑ": 0.99, "electron_masses_by_direction_mₑ": {"along a": 0.59, "along b": 0.88, "along c": 4.6}, "electron_density_of_states_mass_mₑ": 1.3, "effective_density_of_conduction_states_at_300_K_per_cm3": 3.5e+19, "conduction_bottom_at": "Γ", "distance_to_the_next_conduction_band_of_its_spin_eV": 0.15, "hole_mass_mₑ": 1.9, "hole_masses_by_direction_mₑ": {"along b": 0.82, "along c": 5.0, "along a": 5.6}, "hole_density_of_states_mass_mₑ": 2.3, "effective_density_of_valence_states_at_300_K_per_cm3": 8.5e+19, "valence_top_at": "Γ", "distance_to_the_next_valence_band_of_its_spin_eV": 0.0}, "ground_state": {"method": "r²SCAN", "program": "dft", "energy_above_hull_meV_per_atom": 21, "magnetic_order": "antiferromagnetic"}, "notes_on_the_results": {"notes": ["The gap of these bands, 1.26 eV, is well under HSE06's, 2.26, so their edges may be other states than the real ones, or have other shapes.", "The remaining notes are on the crystal's structure and ground state.", "Without a U, the gap in r²SCAN of a compound with moments on an open d shell can be several times too narrow."]}, "run_times": {"this_property": ["r²SCAN single point with band energies, 6 runs (28 atoms, 90 k-points, spin-polarised): from 35 s (bands at 12 k-points) to 3.0 min (bands at 320 k-points) on 16 vCPUs (AMD EPYC), summing to 9.3 min.", "BoltzTraP2, band interpolation and Boltzmann transport (28 atoms, 16 bands, 497 irreducible k-points): 27 s on 4 vCPUs (AMD EPYC).", "Together these used 2.5 vCPU-hours."]}}